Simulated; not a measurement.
{"material": "amorphous Mg₀.₈Ti₀.₂O₀.₈₇N₀.₂₂ on GaSb", "family": "amorphous insulators on silicon, germanium and other cubic channels", "design": {"channel": "GaSb", "host": "Mg", "guest": "Ti", "share": 0.2, "nitrogen": 0.2}, "what": "one cell of amorphous Mg₀.₈Ti₀.₂O₀.₈₇N₀.₂₂", "formula": "Mg48Ti12N12O54", "method": "Quenched from the melt with the learned potential PET-MAD, which also gave the vibrations, and relaxed with its cell in r²SCAN (our DFT code). The gap with vibrations is from one snapshot, so its difference from the gap at rest is noisy. A gap is at Γ. It passes over one filled level for every 20 anions, and up to as many empty ones that are spread over fewer than ten atoms. The optical permittivity is from r²SCAN in VASP.", "check_against_measurements": {"summary": "This method failed its check, against internal photoemission from one group on 12 channels and photoemission from seven groups on silicon. Between channels, a change in the insulator's conduction edge over the channel's valence edge was 0.68 eV off (root mean square), where 0.5 was allowed and predicting no change gives 0.70. A change of insulator was 0.69 eV off for electrons, against 0.64, and 0.87 for holes, against 0.92. Without silica, both were about twice as far off as predicting no change. Against internal photoemission, the conduction edges of insulators other than silica lay 0.5 eV too low on silicon, on average, and 0.5 eV too high on germanium. Barriers for holes were 0.7 eV too high on average, and Al₂O₃'s and HfO₂'s on silicon 0.9 to 2.3 eV too high. Nine of the alloy channels weren't compared, SiGe among them. The channel's gap, which the barrier for electrons subtracts, is unchecked, as are the density, the permittivity and the bonds.", "properties": {}}, "caveats": ["By our own rule, a cell is partly crystallised if its cations' strongest Bragg peak is over half a perfect crystal's. Glassy ones have 0.15 to 0.4 of it, and some lie between.", "The hybrid's gaps of these glasses can miss those of real films by about 2 eV either way. Silica's is 9.9 eV against a measured 8.9 (Afanas'ev and Stesmans, 2000)."], "quench_ps": 14.7, "partly_crystallised": false, "density_g_cm3": 2.99, "optical_permittivity_zz": 3.68, "gap_ev": {"r2scan": 3.121, "hse06": 3.928, "dielectric_dependent_pbe0": 4.83, "dielectric_dependent_pbe0_with_vibrations": 4.67}, "cations": {"Mg": {"anions_around": 4.354, "median_bond_angstrom": 2.027}, "Ti": {"anions_around": 4.667, "median_bond_angstrom": 1.909}}, "largest_force_left_ev_angstrom": 0.025, "structure_from_learned_potential": {"lattice_angstrom": [[11.56, 0.0, 0.0], [0.0, 11.56, 0.0], [0.0, 0.0, 11.56]], "sites_fractional": [["Ti", 0.0169, 0.1741, 0.3912], ["O", 0.4802, 0.1224, 0.5324], ["N", 0.6986, 0.9473, 0.4841], ["O", 0.8249, 0.0302, 0.7301], ["O", 0.4298, 0.2172, 0.8587], ["O", 0.4808, 0.09, 0.2952], ["O", 0.9917, 0.9978, 0.8681], ["Mg", 0.4041, 0.5182, 0.1322], ["N", 0.5899, 0.7918, 0.648], ["Ti", 0.1382, 0.5168, 0.1607], ["O", 0.7153, 0.7449, 0.3488], ["N", 0.7057, 0.2393, 0.1579], ["N", 0.2452, 0.5877, 0.0344], ["O", 0.0689, 0.1659, 0.732], ["Mg", 0.554, 0.6235, 0.9145], ["O", 0.49, 0.628, 0.2427], ["Mg", 0.757, 0.136, 0.4853], ["Mg", 0.207, 0.7951, 0.2214], ["Mg", 0.3279, 0.8406, 0.4771], ["Mg", 0.9331, 0.7591, 0.6463], ["O", 0.4831, 0.8414, 0.4067], ["Mg", 0.4672, 0.795, 0.2388], ["Mg", 0.0624, 0.8819, 0.9659], ["Mg", 0.0436, 0.6901, 0.4043], ["Mg", 0.9819, 0.4207, 0.9467], ["Mg", 0.7613, 0.3348, 0.3301], ["Mg", 0.3075, 0.0836, 0.2952], ["Ti", 0.5457, 0.9011, 0.9989], ["O", 0.8642, 0.1908, 0.3538], ["Mg", 0.3082, 0.1191, 0.5219], ["Mg", 0.7715, 0.5908, 0.4037], ["Mg", 0.9695, 0.7151, 0.1117], ["Ti", 0.8893, 0.5209, 0.611], ["O", 0.3198, 0.1303, 0.6843], ["Mg", 0.2435, 0.3721, 0.4745], ["Mg", 0.2253, 0.3843, 0.9777], ["Mg", 0.3151, 0.7637, 0.9932], ["O", 0.2546, 0.9875, 0.4307], ["O", 0.8158, 0.8115, 0.7577], ["O", 0.2617, 0.4823, 0.2579], ["Mg", 0.6482, 0.6148, 0.6807], ["O", 0.9887, 0.8544, 0.3731], ["Mg", 0.7959, 0.2694, 0.0081], ["N", 0.0146, 0.5837, 0.2475], ["Mg", 0.9973, 0.0208, 0.6823], ["O", 0.6236, 0.6067, 0.4985], ["Mg", 0.681, 0.9484, 0.666], ["N", 0.092, 0.3708, 0.1073], ["O", 0.4887, 0.3761, 0.2668], ["N", 0.1285, 0.4504, 0.8488], ["Mg", 0.8552, 0.6742, 0.8804], ["Mg", 0.4926, 0.2441, 0.393], ["O", 0.5986, 0.8247, 0.1299], ["Mg", 0.948, 0.2708, 0.6808], ["Mg", 0.8162, 0.8803, 0.3637], ["O", 0.0697, 0.1001, 0.2601], ["O", 0.3379, 0.8156, 0.6438], ["O", 0.5974, 0.0921, 0.7372], ["Ti", 0.1472, 0.4831, 0.6836], ["Mg", 0.33, 0.319, 0.2293], ["O", 0.2639, 0.1704, 0.1605], ["Ti", 0.6188, 0.7859, 0.4804], ["Mg", 0.5403, 0.0073, 0.4265], ["Mg", 0.342, 0.1686, 0.0044], ["O", 0.3834, 0.4943, 0.4741], ["O", 0.1784, 0.7886, 0.8928], ["O", 0.1968, 0.6291, 0.7364], ["Ti", 0.1449, 0.606, 0.9002], ["Mg", 0.1901, 0.7958, 0.7222], ["Mg", 0.2683, 0.5873, 0.3989], ["Ti", 0.4587, 0.758, 0.7315], ["O", 0.1295, 0.5434, 0.486], ["O", 0.0029, 0.4144, 0.6275], ["O", 0.8977, 0.6592, 0.5121], ["Ti", 0.472, 0.1838, 0.6869], ["Mg", 0.7437, 0.4382, 0.8572], ["O", 0.3162, 0.2372, 0.3932], ["O", 0.7991, 0.2327, 0.6159], ["Mg", 0.4997, 0.3538, 0.935], ["O", 0.5248, 0.3328, 0.6542], ["Mg", 0.852, 0.5271, 0.1496], ["O", 0.0634, 0.8672, 0.6331], ["O", 0.6594, 0.2808, 0.8922], ["Mg", 0.8368, 0.1277, 0.1931], ["Ti", 0.0118, 0.1615, 0.8897], ["O", 0.0001, 0.6069, 0.9786], ["O", 0.8481, 0.4449, 0.4508], ["Mg", 0.6825, 0.3496, 0.5776], ["O", 0.8036, 0.6878, 0.124], ["Mg", 0.7512, 0.1838, 0.7666], ["O", 0.704, 0.6047, 0.8502], ["N", 0.1638, 0.2027, 0.9519], ["Mg", 0.618, 0.3975, 0.1536], ["N", 0.6884, 0.9564, 0.9426], ["O", 0.8335, 0.9598, 0.2109], ["Mg", 0.5161, 0.5168, 0.3727], ["Ti", 0.1084, 0.2089, 0.11], ["O", 0.7179, 0.4974, 0.2573], ["N", 0.2582, 0.3786, 0.6533], ["O", 0.2197, 0.7474, 0.3817], ["O", 0.9546, 0.157, 0.0627], ["O", 0.6517, 0.2679, 0.435], ["O", 0.0881, 0.3092, 0.4094], ["O", 0.8991, 0.8243, 0.9731], ["Mg", 0.2206, 0.2389, 0.7614], ["Mg", 0.5745, 0.1248, 0.9024], ["O", 0.7514, 0.4715, 0.6751], ["Mg", 0.0002, 0.9475, 0.231], ["Mg", 0.4139, 0.4654, 0.638], ["O", 0.0791, 0.8456, 0.1294], ["Mg", 0.0965, 0.9324, 0.4759], ["O", 0.0175, 0.079, 0.5151], ["N", 0.8989, 0.2722, 0.8552], ["O", 0.3706, 0.3449, 0.0519], ["Mg", 0.5717, 0.1293, 0.1656], ["O", 0.5445, 0.4962, 0.0244], ["O", 0.9368, 0.6121, 0.7336], ["Ti", 0.8317, 0.9281, 0.8597], ["N", 0.47, 0.7895, 0.9001], ["Mg", 0.769, 0.8546, 0.0924], ["Mg", 0.657, 0.6626, 0.2025], ["O", 0.4809, 0.5949, 0.7412], ["O", 0.8257, 0.4368, 0.012], ["Mg", 0.0116, 0.4567, 0.3978], ["O", 0.3422, 0.8392, 0.1414], ["O", 0.4859, 0.0562, 0.0312]]}, "structure_after_r2scan": {"lattice_angstrom": [[11.653, -0.068, -0.005], [-0.068, 11.494, -0.108], [-0.005, -0.108, 11.501]], "sites_fractional": [["Ti", 0.018, 0.1726, 0.3907], ["O", 0.477, 0.1225, 0.5323], ["N", 0.6986, 0.9485, 0.484], ["O", 0.8254, 0.0289, 0.731], ["O", 0.4311, 0.2171, 0.8595], ["O", 0.4822, 0.0885, 0.2946], ["O", 0.9931, 0.9933, 0.8649], ["Mg", 0.4022, 0.522, 0.1282], ["N", 0.588, 0.7939, 0.648], ["Ti", 0.1391, 0.5164, 0.1626], ["O", 0.7143, 0.7441, 0.3501], ["N", 0.7077, 0.2407, 0.1563], ["N", 0.2442, 0.5888, 0.0371], ["O", 0.0688, 0.1639, 0.7325], ["Mg", 0.5543, 0.6273, 0.9139], ["O", 0.4904, 0.6286, 0.2413], ["Mg", 0.7613, 0.1337, 0.4834], ["Mg", 0.2063, 0.8033, 0.2261], ["Mg", 0.3283, 0.844, 0.4785], ["Mg", 0.9338, 0.7572, 0.6455], ["O", 0.4829, 0.8415, 0.4081], ["Mg", 0.4677, 0.7962, 0.2382], ["Mg", 0.0615, 0.8804, 0.9661], ["Mg", 0.0406, 0.6896, 0.404], ["Mg", 0.9819, 0.4203, 0.9465], ["Mg", 0.7604, 0.332, 0.3287], ["Mg", 0.3098, 0.0825, 0.2929], ["Ti", 0.5472, 0.9032, 0.9993], ["O", 0.867, 0.1899, 0.3504], ["Mg", 0.3065, 0.1226, 0.5213], ["Mg", 0.7695, 0.5901, 0.4053], ["Mg", 0.9697, 0.7145, 0.1133], ["Ti", 0.8895, 0.5169, 0.6089], ["O", 0.3195, 0.1274, 0.6852], ["Mg", 0.2427, 0.3734, 0.472], ["Mg", 0.225, 0.3835, 0.9776], ["Mg", 0.3136, 0.7674, 0.9957], ["O", 0.2542, 0.9881, 0.4291], ["O", 0.8163, 0.8083, 0.7553], ["O", 0.26, 0.4825, 0.2609], ["Mg", 0.6493, 0.6177, 0.6797], ["O", 0.9875, 0.8532, 0.3702], ["Mg", 0.7913, 0.2758, 0.0059], ["N", 0.0144, 0.5822, 0.2459], ["Mg", 0.9966, 0.0172, 0.6812], ["O", 0.6232, 0.6077, 0.4988], ["Mg", 0.6797, 0.9506, 0.6668], ["N", 0.092, 0.3698, 0.1065], ["O", 0.4909, 0.3747, 0.2711], ["N", 0.1273, 0.4482, 0.8495], ["Mg", 0.8573, 0.6737, 0.8791], ["Mg", 0.493, 0.2439, 0.3948], ["O", 0.599, 0.8263, 0.1294], ["Mg", 0.9479, 0.2659, 0.6825], ["Mg", 0.8162, 0.8797, 0.3633], ["O", 0.0765, 0.0972, 0.263], ["O", 0.3371, 0.8136, 0.6444], ["O", 0.5972, 0.0931, 0.7364], ["Ti", 0.146, 0.4796, 0.6841], ["Mg", 0.3325, 0.3212, 0.2316], ["O", 0.2668, 0.1716, 0.1603], ["Ti", 0.6182, 0.7882, 0.4802], ["Mg", 0.5417, 0.0088, 0.4265], ["Mg", 0.3434, 0.1696, 0.0039], ["O", 0.3807, 0.4994, 0.4761], ["O", 0.1794, 0.79, 0.8933], ["O", 0.199, 0.6265, 0.7381], ["Ti", 0.1458, 0.6061, 0.901], ["Mg", 0.1902, 0.7939, 0.722], ["Mg", 0.2643, 0.59, 0.4045], ["Ti", 0.4578, 0.758, 0.7302], ["O", 0.1262, 0.5428, 0.4881], ["O", 0.0008, 0.41, 0.629], ["O", 0.897, 0.6576, 0.5112], ["Ti", 0.4708, 0.1826, 0.6876], ["Mg", 0.739, 0.444, 0.8568], ["O", 0.3179, 0.2383, 0.3932], ["O", 0.7983, 0.2319, 0.6177], ["Mg", 0.4984, 0.3571, 0.9327], ["O", 0.5222, 0.333, 0.6541], ["Mg", 0.8505, 0.5285, 0.1512], ["O", 0.0649, 0.8644, 0.6313], ["O", 0.6584, 0.2853, 0.8906], ["Mg", 0.837, 0.1275, 0.1881], ["Ti", 0.0134, 0.1568, 0.891], ["O", 0.0021, 0.6101, 0.9764], ["O", 0.8497, 0.4433, 0.4476], ["Mg", 0.6799, 0.3444, 0.5799], ["O", 0.804, 0.689, 0.1259], ["Mg", 0.7526, 0.1822, 0.7684], ["O", 0.7031, 0.6095, 0.8502], ["N", 0.1671, 0.2001, 0.9511], ["Mg", 0.6152, 0.3986, 0.1559], ["N", 0.689, 0.9565, 0.9414], ["O", 0.8329, 0.9604, 0.2116], ["Mg", 0.5124, 0.5213, 0.3746], ["Ti", 0.1128, 0.2069, 0.1096], ["O", 0.7176, 0.498, 0.257], ["N", 0.2562, 0.3759, 0.6518], ["O", 0.2168, 0.7492, 0.3839], ["O", 0.9644, 0.1473, 0.0655], ["O", 0.6533, 0.2616, 0.4343], ["O", 0.0898, 0.3089, 0.4062], ["O", 0.8977, 0.8255, 0.9733], ["Mg", 0.2196, 0.236, 0.7615], ["Mg", 0.5739, 0.1268, 0.9019], ["O", 0.7509, 0.4716, 0.674], ["Mg", 0.9984, 0.9488, 0.2296], ["Mg", 0.4118, 0.4655, 0.639], ["O", 0.0799, 0.8453, 0.1301], ["Mg", 0.0969, 0.9314, 0.474], ["O", 0.0144, 0.0771, 0.5144], ["N", 0.9004, 0.2644, 0.8599], ["O", 0.3707, 0.3496, 0.0521], ["Mg", 0.5735, 0.1299, 0.1668], ["O", 0.5456, 0.4992, 0.0234], ["O", 0.9391, 0.6114, 0.7322], ["Ti", 0.8317, 0.9261, 0.8587], ["N", 0.4687, 0.7919, 0.9006], ["Mg", 0.7688, 0.8539, 0.0917], ["Mg", 0.657, 0.6626, 0.2026], ["O", 0.4818, 0.5953, 0.7415], ["O", 0.8269, 0.4423, 0.0077], ["Mg", 0.0115, 0.455, 0.3943], ["O", 0.3415, 0.8436, 0.1461], ["O", 0.4867, 0.0579, 0.0309]]}, "run_times": ["r²SCAN and HSE06 on the channel's crystal in our DFT code (8 atoms): 64 s on 16 vCPUs (AMD EPYC).", "melt, quench and vibrations of the glass with PET-MAD, 6 runs (126 atoms): 1,205 to 3,466 s each on 4 vCPUs (AMD EPYC, Intel Xeon).", "r²SCAN relaxation of the glass in our DFT code, 6 runs (126 atoms): 212 to 1,013 s each on 16 vCPUs (AMD EPYC, Intel Xeon).", "levels of the glass in our DFT code, once with HSE06 and twice with dielectric-dependent PBE0, 6 runs (126 atoms): 487 to 698 s each on 16 vCPUs (AMD EPYC, Intel Xeon).", "melt and quench of the insulator on the channel with PET-MAD, 10 runs (289 atoms): 868 to 2,065 s each on 16 vCPUs (AMD EPYC, Intel Xeon).", "r²SCAN relaxation of the stack in our DFT code, 10 runs (289 atoms): 389 to 1,651 s each on 16 vCPUs (AMD EPYC, Intel Xeon)."]}